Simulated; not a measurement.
{"formula": "SrCaAuSb", "space_group": "F-43m", "property": "lattice thermal conductivity", "of": {"temperature_K": 600}, "method": {"name": "the phonons' Boltzmann equation with three-phonon, four-phonon and isotope scattering, and wave-like tunnelling between branches, on forces from r²SCAN+rVV10", "program": "The DFT code, phono3py 4.13 and FourPhonon 1.3, with our own scripts for the force constants", "known_error": "In our tests near 300 K, some in PBEsol, crystals that were too anharmonic for this method or had imaginary modes came out at 0.3 to 4 times the measured value."}, "notes": ["Sr and Ca are ordered here on sites with like surroundings, over which a real sample may mix them at random. The conductivity is the ordered model's. Scattering by disorder is left out, so the disordered alloy's may be several times lower, above all where it mixes unlike masses.", "Wavevectors q are in the reciprocal axes of the conventional cell.", "The values leave out spin–orbit coupling.", "The remaining notes are on the crystal's structure and ground state.", "Without spin–orbit coupling, a narrow gap in r²SCAN+rVV10 of a compound of Sb, Te, Hg or Tl can be too wide as well as too narrow.", "With spin–orbit coupling a gap in r²SCAN+rVV10 is usually too narrow, so it needn't be nearer the real one than the gap without."], "caution": "Some of these results are doubtful; see the notes after them.", "structure": {"cell": {"a": 7.646}, "sites": [["Sr", "4a", 0, 0, 0], ["Ca", "4b", 0.5, 0.5, 0.5], ["Au", "4c", 0.25, 0.25, 0.25], ["Sb", "4d", 0.75, 0.75, 0.75]], "relaxed_in": "r²SCAN+rVV10", "starting_structure": "a calculated one from the Alexandria database"}, "values": {"conductivity_W_per_m_K": null}, "ground_state": {"method": "r²SCAN+rVV10", "program": "dft", "energy_above_hull_meV_per_atom": 47, "magnetic_order": "none"}, "notes_on_the_results": {"notes": ["The conductivity isn't settled, since in displacements as large as thermal motion's at 600 K the cubic forces are 33.6% of the harmonic ones, and we trust force constants of the lattice at rest only up to 30%. The fitted force constants give no imaginary phonon.", "Its phonons' widths are on average 36.9% of their frequencies, counting none as over 100%, where we trust this perturbation theory only up to 8%. Without four-phonon scattering, whose calculated rates are unsure once they are so high, the mean width would be 15.1%. The solution itself came to 0.38 W/(m K), as a mean over directions. That and the figures below may be far off, and count as no values. In our tests, crystals that were too anharmonic mostly came out at 0.4 to 0.9 times their measured conductivities, but CuI at 4 times. The force constants were fitted to the forces in 84 randomly displaced supercells, with Born charges found by perturbation theory with r²SCAN.", "The heat capacity is 1.47 MJ/(m³ K). In displacements as large as classical thermal motion's, the cubic forces are 34% of the harmonic ones. The strongest bonds set that figure, which says little of a loosely held atom. Over all the modes, most of which carry little heat, the phonons' widths are on average 36.9% of their frequencies, and would be 15.1% without four-phonon scattering. Four-phonon collisions make 42% of the scattering of those that carry the heat.", "Half of the heat is carried by phonons below 80 cm⁻¹, and nine tenths below 159, in a spectrum that reaches 194 and whose widest gap runs from 38 to 48. Half is carried by free paths of over 0.88 nm, in modes that hold 2.9% of the heat capacity. Half is carried by phonons that are faster than 1.6 km/s, and half by those that live longer than 0.58 ps. These medians follow whichever modes still carry the heat, so more scattering can raise them.", "By frequency, in steps of 20 cm⁻¹ from zero, the shares of the heat are 37, 5, 2, 7, 8, 19, 9, 5 and 9%, with 1% above 180. By branch, counted from the lowest at each wavevector, the first 6 carry 17, 19, 5, 2, 3 and 11%, and the other 6 together 44%.", "These are the 8 modes with the largest shares of the heat on this mesh of 3,375 wavevectors, each with its number of equivalent wavevectors, its frequency, speed and lifetime, and their joint share: branch 1 at q = (1/15, 1/15, 1/15), ×8, 10 cm⁻¹, 1.9 km/s, 31 ps, 8.5%; branch 2 at q = (1/15, 1/15, 1/15), ×8, 10 cm⁻¹, 1.9 km/s, 31 ps, 8.5%; branch 2 at q = (2/15, 2/15, 0), ×12, 17 cm⁻¹, 1.7 km/s, 15 ps, 3.6%; branch 2 at q = (1/5, 1/15, 1/15), ×24, 17 cm⁻¹, 1.6 km/s, 7.5 ps, 2.7%; branch 3 at q = (1/15, 1/15, 1/15), ×8, 16 cm⁻¹, 2.9 km/s, 4.5 ps, 2.7%; branch 1 at q = (1/5, 1/15, 1/15), ×24, 16 cm⁻¹, 1.5 km/s, 6.2 ps, 2.3%; branch 1 at q = (2/15, 2/15, 0), ×12, 13 cm⁻¹, 1.5 km/s, 9.0 ps, 1.6%; branch 1 at q = (2/15, 0, 0), ×6, 10 cm⁻¹, 1.6 km/s, 11 ps, 1.5%. The modes nearest Γ also stand for the longer waves that the mesh misses, so their shares, and those of the lowest frequencies, depend on the mesh. The four-phonon rates are sampled at random, so the lifetime and share of a mode that is scattered mostly that way can be far off.", "It would be 60% higher without four-phonon scattering, the same with one isotope of each element, and the same by relaxation times, which treat every collision as resisting the flow. Tunnelling between modes gives 44% of it, or 0.17 W/(m K), which is left out of the shares of the heat above. Our own correction for the longest sound waves, which phono3py's mesh samples poorly, gives 6% of the conductivity. In grains of 100 nm, whose walls scatter every phonon, it is 0.36 W/(m K), or 95% as much. That includes 0.17 W/(m K) of tunnelling, which was calculated again with the walls' scattering added to the modes' widths. Of the heat in those grains, tunnelling aside, half is carried below 91 cm⁻¹ and nine tenths below 162, and the lowest three branches carry 34%. Tunnelling isn't calculated again for the mean values without four-phonon scattering and with one isotope of each element, but is held at 0.17 W/(m K).", "By the fitted force constants, the lowest optical mode at Γ is 48 cm⁻¹, with 56% of its kinetic energy on Au, 26% on Sb and 11% on Sr; and the lowest mode of the waves that double the cell, at L, is 30 cm⁻¹, moving the atoms mostly across the wavevector, with 96% of its kinetic energy on Au. Under 40 cm⁻¹ the fit can be off by tens of cm⁻¹, and can hide a weak instability. A mode can be low because its atoms are heavy, so these shares needn't show which atom is held most loosely.", "At 600 K its phonons are strongly damped. Heat then also shifts their frequencies, which is left out, and can change the value by a third or more.", "A separate calculation of its harmonic spectrum, by frozen waves, found no imaginary mode at its own wavevectors."]}, "run_times": {"this_property": ["Drawing of randomly displaced supercells: 1 s on 4 vCPUs (AMD EPYC).", "r²SCAN+rVV10 single point, 4 runs: from 22 s (16 atoms, 3×3×3 k-mesh) to 35 s (32 atoms, 6 k-points) on 4 vCPUs (AMD EPYC), summing to 1.8 min.", "r²SCAN+rVV10 single point, 84 runs: from 9 s (20 atoms, 3×3×3 k-mesh) to 37 s (32 atoms, 30 k-points) on 16 vCPUs (AMD EPYC), summing to 27 min.", "r²SCAN DFPT permittivity and Born charges with their ground state (4 atoms, 6×6×6 k-mesh, 10×10×10 k-mesh for the density and further k-points of its own for the field's response): 99 s on 4 vCPUs (AMD EPYC).", "phono3py and FourPhonon, phonon Boltzmann transport with three-phonon scattering and randomly sampled four-phonon processes, after a fit of force constants to given forces (4 atoms, 3,375 three-phonon q-points): 83 s on 16 vCPUs (AMD EPYC).", "Together these used 7.7 vCPU-hours."]}}